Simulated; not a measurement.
{"formula": "CsK2Sc(PO4)2", "space_group": "P-3m1", "property": "lattice thermal conductivity", "of": {"temperature_K": 300}, "method": {"name": "the phonons' Boltzmann equation with three-phonon, four-phonon and isotope scattering, and wave-like tunnelling between branches, on forces from r²SCAN", "program": "The DFT code, and phono3py 4.13, with our own scripts for the force constants, the four-phonon rates and the isotopes' scattering", "known_error": "In our test of r²SCAN near 300 K on 7 crystals with such strongly damped phonons, it was typically a factor of 1.4 from the measured value, and mostly too low. Our first tests had four-phonon rates from the quartic constants alone. With this record's method, on r²SCAN's or r²SCAN+rVV10's forces from the DFT code, 68 crystals' conductivities near 300 K lay a median of 12% above their measured values, and missed them by a factor of 1.3 on average. Most of those have no molecular ion."}, "notes": ["The conductivity is a mean over directions, for the perfect lattice as it is at 0 K, whether or not that survives to this temperature.", "The force constants were fitted to the forces in 86 randomly displaced supercells, with Born charges found by perturbation theory with r²SCAN.", "The strongest bonds set the cubic forces' share, which says little of a loosely held atom.", "The carriers' medians are weighted by the heat that each mode carries, and that of the free path needn't be the product of the other two. These medians follow whichever modes still carry the heat, so more scattering can raise them.", "Branches are counted from the lowest at each wavevector.", "The phonons' mesh has 567 wavevectors, and a listed mode's share of the heat is that of all its equivalent wavevectors together. The modes nearest Γ also stand for the longer waves that the mesh misses, so their shares, and those of the lowest frequencies, depend on the mesh. The four-phonon rates are sampled at random, so the lifetime and share of a mode that is scattered mostly that way can be far off.", "Tunnelling between branches is in the conductivity, and is left out of the shares of the heat and of the medians.", "An element's sites are numbered in the order in which the structure lists them.", "Wavevectors q are in the reciprocal axes of the conventional cell.", "The remaining notes are on the crystal's structure and ground state.", "The gap in r²SCAN is typically 20 to 30% too narrow, by our tests."], "caution": "Some of these results are doubtful; see the notes after them.", "structure": {"cell": {"a": 5.507, "c": 7.863}, "sites": [["Cs", "1a", 0, 0, 0], ["K", "2d", "1/3", "2/3", 0.2563], ["Sc", "1b", 0, 0, 0.5], ["P", "2d", "1/3", "2/3", 0.7201], ["O", "2d", "1/3", "2/3", 0.9125], ["O", "6i", 0.1807, 0.8193, 0.6519]], "relaxed_in": "r²SCAN", "starting_structure": "a measured one from the Crystallography Open Database"}, "values": {"conductivity_W_per_m_K": 1.6, "conductivity_by_axis_W_per_m_K": {"a": 2.0, "b": 2.0, "c": 0.99}, "isotopically_pure_conductivity_W_per_m_K": 1.6, "conductivity_in_100_nm_grains_W_per_m_K": 1.5, "conductivity_by_axis_within_one_100_nm_grain_W_per_m_K": {"a": 1.8, "b": 1.8, "c": 0.88}, "frequency_below_which_heat_is_carried_in_100_nm_grains_cm-1": {"50%": 95, "90%": 346}, "percent_of_heat_by_the_lowest_three_branches_in_100_nm_grains": 37, "lattice_thermal_diffusivity_mm2_per_s": 0.81, "isochoric_heat_capacity_MJ_per_m3_K": 2.03, "heat_carriers": {"median_free_path_nm": 3.3, "median_speed_km_per_s": 2.5, "median_lifetime_ps": 1.4, "percent_of_heat_capacity_that_carries_half_the_heat": 2.6}, "frequency_below_which_heat_is_carried_cm-1": {"50%": 82, "90%": 336}, "percent_of_heat_by_frequency_cm-1": {"0 to 50": 35, "50 to 100": 22, "100 to 150": 15, "150 to 200": 5, "200 to 250": 5, "250 to 300": 3, "300 to 350": 6, "350 to 400": 2, "400 to 450": 2, "over 450": 5}, "percent_of_heat_by_branch": {"1": 15, "2": 17, "3": 12, "4": 3, "5": 4, "6": 3, "7 to 42": 47}, "modes_that_carry_the_most_heat": [{"branch": 2, "at": "q = (1/9, 0, 0)", "equivalent_wavevectors": 6, "frequency_cm-1": 30, "speed_km_per_s": 3.5, "lifetime_ps": 16, "percent_of_heat": 6.3}, {"branch": 3, "at": "q = (1/9, 0, 0)", "equivalent_wavevectors": 6, "frequency_cm-1": 48, "speed_km_per_s": 4.6, "lifetime_ps": 8.3, "percent_of_heat": 5.7}, {"branch": 1, "at": "q = (1/9, 0, 0)", "equivalent_wavevectors": 6, "frequency_cm-1": 26, "speed_km_per_s": 3.3, "lifetime_ps": 11, "percent_of_heat": 3.8}, {"branch": 2, "at": "q = (0, 1/9, 1/7)", "equivalent_wavevectors": 6, "frequency_cm-1": 32, "speed_km_per_s": 3.0, "lifetime_ps": 10, "percent_of_heat": 2.3}, {"branch": 2, "at": "q = (1/9, 0, 1/7)", "equivalent_wavevectors": 6, "frequency_cm-1": 38, "speed_km_per_s": 3.2, "lifetime_ps": 8.1, "percent_of_heat": 2.1}, {"branch": 1, "at": "q = (1/9, 0, 1/7)", "equivalent_wavevectors": 6, "frequency_cm-1": 30, "speed_km_per_s": 3.1, "lifetime_ps": 7.1, "percent_of_heat": 1.8}, {"branch": 3, "at": "q = (0, 0, 1/7)", "equivalent_wavevectors": 2, "frequency_cm-1": 26, "speed_km_per_s": 4.3, "lifetime_ps": 9.6, "percent_of_heat": 1.5}, {"branch": 1, "at": "q = (0, 0, 1/7)", "equivalent_wavevectors": 2, "frequency_cm-1": 19, "speed_km_per_s": 3.1, "lifetime_ps": 18, "percent_of_heat": 1.5}], "heat_capacity_weighted_anharmonic_linewidth_percent_of_frequency": 4.2, "cubic_forces_at_classical_thermal_displacements_percent_of_harmonic": 14, "four_phonon_percent_of_heat_carrying_phonons_scattering": 18, "tunnelling_percent_of_conductivity": 21}, "ground_state": {"method": "r²SCAN", "program": "dft", "energy_above_hull_meV_per_atom": 0, "magnetic_order": "none"}, "notes_on_the_results": {"notes": ["The isotopes' scattering is by Tamura's formula, with each atom's density of modes from our own sum over 23,809 wavevectors, in place of phono3py's widths.", "The four-phonon rates are our own sum of the golden rule. Beside the quartic constants, their amplitude has the cubic ones in second order, which cancel much of the quartic term where stiff bonds swing.", "Resonances, which the three-phonon rates already count, are subtracted from the four-phonon ones, and a rate that then falls below zero is set to zero.", "The conductivity would be 20% higher without four-phonon scattering, and 1% lower in the relaxation-time approximation.", "Our own correction for the longest sound waves, which phono3py's mesh samples poorly, gives 10% of the conductivity.", "The grains' walls are taken to scatter every phonon. The conductivity in grains includes 0.34 W/(m K) of tunnelling, which was calculated again with the walls' scattering added to the modes' widths. The values by axis within one grain include tunnelling.", "Tunnelling isn't calculated again for the mean values without four-phonon scattering and with one isotope of each element, but is held at 0.34 W/(m K).", "By the fitted force constants, the lowest optical mode at Γ is 55 cm⁻¹, with 75% of its kinetic energy on O (67% on O2) and 19% on K; and the lowest mode of the waves that double the cell, at A, is 31 cm⁻¹, with 67% of its kinetic energy on O (57% on O2 and 10% on O1), 16% on Cs and 14% on K. Under 40 cm⁻¹ the fit can be off by tens of cm⁻¹, and can hide a weak instability. A mode can be low because its atoms are heavy, so these shares needn't show which atom is held most loosely.", "At 300 K its phonons are strongly damped. Heat then also shifts their frequencies, which is left out, and can change the value by a third or more.", "A separate calculation of its harmonic spectrum, by frozen waves, found no imaginary mode at its own wavevectors."]}, "run_times": {"this_property": ["Drawing of randomly displaced supercells: 2 s on 4 vCPUs (AMD EPYC).", "r²SCAN single point, 66 runs: from 6 s (56 atoms, 6 k-points) to 14 s (70 atoms, 6 k-points) on 16 vCPUs (AMD EPYC), summing to 11 min.", "r²SCAN single point, 24 runs: from 14 s (42 atoms, 6 k-points) to 21 s (70 atoms, 3 k-points) on 4 vCPUs (AMD EPYC), summing to 7.2 min.", "r²SCAN DFPT permittivity and Born charges with their ground state (14 atoms, 48 k-points, further k-points of its own for the field's response): 13 s on 16 vCPUs (AMD EPYC).", "phono3py and our own script, phonon Boltzmann transport with three-phonon scattering and randomly sampled four-phonon processes, after a fit of force constants to given forces (14 atoms, 567 three-phonon q-points): 13 min on 16 vCPUs (AMD EPYC).", "Together these used 6.7 vCPU-hours."]}}